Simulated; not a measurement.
{"formula": "Ni3PtCu", "space_group": "C2/m", "property": "relaxed structure and formation energy", "method": {"name": "r²SCAN", "program": "dft", "known_error": "On magnetic metals in our tests, it missed measured formation enthalpies by 0.08 eV per atom and volumes by 2% on average. Its competing phases and elements may have used any of our builds. Put on one zero, their energies agreed within 0.13 meV per atom in nine of ten, but about one magnetic run in fifty ended in another state."}, "notes": ["A learned potential took the relaxation's first steps, and DFT finished it. No distortion of lower symmetry was looked for, except any that an order of spins or orbitals brings, so the crystal may be unstable against one.", "The values with spin–orbit coupling rest on a further run, with no atom moved and the spins started along c. All the others leave it out.", "The hull is built from a list of measured and predicted phases of these elements, in the same method. Most of those were relaxed by a learned potential and then loosely by DFT, which in a few left the potential's cell as it was.", "In our tests the cohesive energies of 22 transition metals missed by 0.4 eV per atom on average, and a compound carries its elements' errors in proportion.", "The states at the Fermi level are averaged over about 0.1 eV.", "A label such as Ni1 counts that element's sites, in the structure's order.", "The formation energy is relative to ferromagnetic fcc Ni, fcc Pt and fcc Cu.", "Our list of phases has no other structure of this formula, so none was compared.", "r²SCAN can give a metal moments that are too large, or that the real one lacks, and can choose the wrong order."], "values": {"formation_energy_eV_per_atom": 0.023, "energy_above_hull_meV_per_atom": 113, "cohesive_energy_eV_per_atom": 4.68, "band_gap_eV": 0.0, "states_at_fermi_level_per_eV_per_atom": 0.9, "unenhanced_sommerfeld_coefficient_mJ_per_K2_per_mol_of_atoms": 2.11, "density_g_per_cm3": 12.16, "volume_Å3_per_atom": 11.88, "magnetic_order": "ferromagnetic", "kind_of_order_is_decided_in_this_method": true, "net_moment_μB_per_formula_unit": 2.22, "formation_energy_with_spin_orbit_eV_per_atom": 0.022, "band_gap_with_spin_orbit_eV": 0.0, "states_at_fermi_level_with_spin_orbit_per_eV_per_atom": 0.93, "dimensions_of_bonding": 3, "is_polar": false, "nearest_neighbours_Å": {"Ni–Ni": 2.32, "Pt–Cu": 2.51}, "neighbours": {"Ni1": "4 Ni (2 at 2.41 and 2 at 2.51 Å), 4 Cu (2 at 2.64 and 2 at 2.65 Å) and 4 Pt at 2.67 Å [cuboctahedron]", "Ni2": "5 Ni at 2.32 to 2.52 Å, 3 Pt (1 at 2.55, 1 at 2.56 and 1 at 2.67 Å) and 3 Cu (1 at 2.57, 1 at 2.58 and 1 at 2.69 Å)", "Pt": "2 Cu at 2.51 Å, 10 Ni (2 at 2.55, 2 at 2.56 and 6 at 2.67 Å) and 1 Pt at 2.65 Å", "Cu": "2 Pt at 2.51 Å, 10 Ni at 2.57 to 2.69 Å and 1 Cu at 2.57 Å"}, "lowest_mixture_of_other_formulas": [{"formula": "Ni3Pt", "space_group": "Pm-3m", "share_of_atoms": 0.533, "formation_energy_eV_per_atom": -0.09, "structure_is_from": "the Materials Project"}, {"formula": "PtCu3", "space_group": "Pm-3m", "share_of_atoms": 0.267, "formation_energy_eV_per_atom": -0.158, "structure_is_from": "the Materials Project"}, {"formula": "Ni", "share_of_atoms": 0.2}], "energy_above_that_mixture_meV_per_atom": 113}, "structure": {"cell": {"a": 7.786, "b": 5.018, "c": 6.385, "beta": 107.82}, "sites": [["Ni", "4e", 0.25, 0.25, 0], ["Ni", "8j", 0.1512, 0.2485, 0.604], ["Pt", "4i", 0.4456, 0, 0.7823], ["Cu", "4i", 0.0522, 0, 0.2115]], "relaxed_in": "r²SCAN", "before_relaxation": {"source": "a calculated one from the Alexandria database", "space_group": "C2/m", "cell": {"a": 7.846, "b": 5.081, "c": 6.462, "beta": 107.68}, "sites": [["Ni", "4e", 0.25, 0.25, 0], ["Ni", "8j", 0.1514, 0.2491, 0.6048], ["Pt", "4i", 0.4452, 0, 0.7828], ["Cu", "4i", 0.0522, 0, 0.2114]]}}, "run_times": {"relaxation_and_ground_state": ["The learned potential PET-OMat, first guess at the structure, which DFT may not use (10 atoms): 7 s on 4 vCPUs (AMD EPYC).", "r²SCAN single point, 2 runs (10 atoms): 24 s (300 k-points, light settings) and 27 s (75 k-points, spin-polarised) on 4 vCPUs (Intel Xeon).", "r²SCAN single point, 17 runs (spin-polarised): from 15 s (10 atoms, 288 k-points, light settings) to 4.2 min (20 atoms, 405 k-points) on 16 vCPUs, summing to 18 min.", "r²SCAN relaxation, 5 runs: from 16 s (10 atoms, 320 k-points, 5 steps) to 2.4 min (20 atoms, 192 k-points, spin-polarised, 6 steps) on 16 vCPUs, summing to 6.2 min.", "r²SCAN single point, 3 runs (20 atoms, 180 k-points, spin-polarised, light settings): 79 s to 3.1 min each on 16 vCPUs, summing to 6.0 min.", "r²SCAN single point with band energies, 2 runs (10 atoms, 784 k-points, spin-polarised): 33 s (bands at 248 k-points) and 1.9 min (bands at 249 k-points) on 16 vCPUs.", "r²SCAN single point with density of states (10 atoms, 180 k-points, 1,440-point k-mesh for the density of states, spin-polarised): 39 s on 16 vCPUs (Intel Xeon).", "r²SCAN+SOC single point with density of states (10 atoms, 180 k-points, 1,440-point k-mesh for the density of states): 2.3 min on 16 vCPUs (Intel Xeon).", "Together these used 9.7 vCPU-hours."]}}